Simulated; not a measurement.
{"subject": "Diffusion of one Ni adatom at a B step (with a triangular microfacet) of Mg(0001)", "series": ["Adatoms at a B step (with a triangular microfacet) of Mg(0001), in which the adatom changes", "Ni adatoms at a B step (with a triangular microfacet) of metals' close-packed faces, in which the substrate's metal changes"], "substrate": "The cell has Mg₁₀₈ and one adatom, in 9.53 × 22.60 Å at 90°, and is 26.6 Å high. It was cut from the hcp crystal (a = 3.177 Å in r²SCAN+rVV10, and r²SCAN+rVV10's c/a of 1.618), with close-packed rows along x, and its lowest 54 atoms are held. The slab is the vicinal (1 0 -1 8) face, whose straight steps have no kinks and lie only four or five rows apart. The clean slab was relaxed in each semilocal method, also from one random shake, which found nothing lower by over 0.02 eV. No other reconstruction was tried, whatever the real face does.", "method": {"r²SCAN+rVV10": "Plane-wave PAW in the DFT code, with a cutoff of 510 eV (the middle of a smooth one), 4 × 2 k-points shifted off Γ, Gaussian smearing of 0.15 eV extrapolated to zero, and a dipole correction. Spin is collinear, with a free moment. Each site and saddle is converged to 0.03 eV/Å on DFT's own forces, and each saddle's DFT curvature along its path is negative or nearly zero, unless a doubt says otherwise. Forces had an SCF tolerance of 1e-6 eV an atom, which is looser than the default. Each energy had the default, and the program's search for lower electronic states.", "PBEsol": "Converged in the same way at its own lattice constant (-0.0%), with a cutoff of 420 eV. r²SCAN+rVV10's points didn't give its barriers, so it had a search of its own, from those paths.", "RPBE": "Converged in the same way at its own lattice constant (+1.7%), with a cutoff of 420 eV. r²SCAN+rVV10's points didn't give its barriers, so it had a search of its own, from those paths.", "search": "The learned potential PET-OMat-S v1.0.0 and then PET-OMAD-S v1.0.0, corrected to this case's 40 r²SCAN+rVV10 points, proposed the structures. From 23 unlike places it found 7 sites and traced 6 paths between sites, and 1 exchange with one surface atom, of which DFT followed the lowest if it came within about 0.6 eV of the hops. Every energy here is DFT's, but which sites a saddle joins, and the stability of each point in other directions, rest on that corrected potential.", "left_out": "The energies have no zero-point or thermal part, and no spin–orbit coupling. The cell is neutral, and the surface has no defects but those named."}, "known_errors": ["Against 5 measured barriers along steps, r²SCAN+rVV10's median error is 35% (0.27 eV), and against 10 measured Ehrlich–Schwoebel barriers it is 0.15 eV (120% of their mean size), with 0.68 eV the worst. PBEsol's are 39% and 136%, and RPBE's 30% and 98%. Always guessing the median measured value would err by 18% and 0.05 eV (44%), so both miss our marks. It was noticed afterwards that one measured descent probably counts from a trap at the step's brink. Counted so, r²SCAN+rVV10's median error falls to 0.10 eV (85%), which still misses. Real steps have kinks, at which descent can be easier. On flat faces, mostly of metals, r²SCAN+rVV10's barriers have a median error of 26% against 87 measurements, which misses our mark of 20%.", "Against 26 measured adsorption energies of metal atoms, nearly all on metals, r²SCAN+rVV10's median error is 26% (0.53 eV; always guessing the measured median gives 15%), and it binds too strongly in 21. That misses our mark of 10%.", "A harder search from other starts, begun on another potential, was made for 7 random cases of this sort (1 slower one had not ended, and may do worse). It changed none of 27 barriers by over 0.03 eV, and 1 more had a value in only one of the searches. Rearranged structures are only met by chance, and it met one over 0.1 eV below the usual search's lowest in none of those cases.", "In 4 random cases at steps, one more layer with a finer k-mesh and more vacuum changed barriers by a mean of 0.02 eV (4% of their mean size) and at most 0.05 eV, and adsorption energies by a mean of 0.01 eV (1% or less of their mean size) and at most 0.01 eV. It changed one case's Ehrlich–Schwoebel barriers by more, from +0.09 to -0.06 eV by a hop, and from -0.07 to -0.16 by exchange. Wider terraces weren't tried. "], "meanings": "An adsorption energy is from the clean slab and the free atom, and is negative where the atom binds. The terrace's hop runs along the step, between the first and second rows behind the edge's own. A barrier for descending counts from the lowest site at the brink, or from the terrace's if the brink has none. An Ehrlich–Schwoebel barrier is the descent's saddle less that of the terrace's hop. In an exchange the adatom takes the place of an atom of the edge, and pushes it out to the step's foot. Exchange on the terrace and along the foot isn't covered, though on some (100) faces it is the terrace's easier move. Here the descents count from the brink in RPBE, but from the terrace in r²SCAN+rVV10 and PBEsol, so those barriers aren't like for like.", "doubts": ["Some of these results are doubtful; see the notes after them."], "energies_eV": {"barrier for hopping on the terrace": {"r²SCAN+rVV10": 0.105, "PBEsol": 0.127, "RPBE": 0.082}, "barrier for hopping along the step's foot": {"r²SCAN+rVV10": 0.271, "PBEsol": 0.316, "RPBE": 0.265}, "barrier for descending by a hop": {"r²SCAN+rVV10": 0.533, "PBEsol": 0.602, "RPBE": 0.635}, "Ehrlich–Schwoebel barrier, by a hop": {"r²SCAN+rVV10": 0.427, "PBEsol": 0.475, "RPBE": 0.494}, "barrier for descending by exchange": {"r²SCAN+rVV10": 0.034, "RPBE": 0.0}, "Ehrlich–Schwoebel barrier, by exchange": {"r²SCAN+rVV10": -0.072, "RPBE": -0.14}, "energy at the step's foot, from the terrace": {"r²SCAN+rVV10": -0.966, "PBEsol": -0.958, "RPBE": -0.797}, "adsorption energy at the step's foot": {"r²SCAN+rVV10": -3.744, "PBEsol": -4.571, "RPBE": -3.529}, "adsorption energy in the rearranged structure": {"r²SCAN+rVV10": -4.388}}, "not_found": ["The barrier for descending by exchange isn't given in PBEsol. Its saddle lies 0.06 eV above the lowest site, but it begins at another site, and in PBEsol the lowest way to there that was traced takes about 0.13 eV."], "agreement_between_methods": ["The barrier for hopping along the step's foot spans 0.051 eV among these 3 methods, or 18% of their mean size.", "The adsorption energy at the step's foot spans 1.042 eV among these 3 methods, or 26% of their mean size.", "Of descent by a hop and descent by exchange, descent by exchange is lower in r²SCAN+rVV10 and RPBE.", "They agree on the sign of each energy that more than one of them gives."], "rates_per_second": {"about": "At 25, 100, 250 and 400 °C, for crossing one copy of that saddle from the site that its barrier counts from, by transition-state theory with no tunnelling or recrossing. Every method takes r²SCAN+rVV10's prefactors, which treat the adatom alone, on a held slab, as a quantum harmonic oscillator. The prefactors haven't been checked against measurements, and an error of 0.1 eV in a barrier changes a rate 49-fold at 25 °C and 5.6-fold at 400 °C.", "hopping on the terrace": {"prefactor": "2.8e12, 2.8e12, 2.8e12, 2.8e12 (from vibrations of 2.2, 4.5 and 4.7 THz at the site, and 3.5 and 4.8 THz across the saddle)", "note": "The barrier is under 3 kT from 100 °C in RPBE, and from 250 °C in r²SCAN+rVV10 and PBEsol. The motion is then no longer by separate hops, and the rate is only a scale.", "r²SCAN+rVV10": "4.7e10, 1.1e11, 2.7e11, 4.6e11", "PBEsol": "2.0e10, 5.4e10, 1.7e11, 3.1e11", "RPBE": "1.2e11, 2.2e11, 4.5e11, 6.8e11", "fastest_over_slowest": "5.8, 4.1, 2.7, 2.2"}, "hopping along the step's foot": {"prefactor": "2.7e12, 2.7e12, 2.7e12, 2.7e12 (from vibrations of 2.7, 4.4 and 4.8 THz at the site, and 4.3 and 5.0 THz across the saddle)", "r²SCAN+rVV10": "7.0e7, 5.8e8, 6.5e9, 2.5e10", "PBEsol": "1.2e7, 1.4e8, 2.4e9, 1.1e10", "RPBE": "8.8e7, 7.0e8, 7.4e9, 2.7e10", "fastest_over_slowest": "7.3, 4.9, 3.1, 2.4"}, "descending by a hop": {"prefactor": "3.7e12, 3.6e12, 3.6e12, 3.6e12 (from vibrations of 2.2, 4.5 and 4.7 THz at the site, and 3.3 and 4.0 THz across the saddle)", "r²SCAN+rVV10": "3.6e3, 2.3e5, 2.6e7, 3.7e8", "PBEsol": "2.4e2, 2.7e4, 5.7e6, 1.1e8", "RPBE": "6.8e1, 9.6e3, 2.8e6, 6.3e7", "fastest_over_slowest": "53, 24, 9.6, 5.8"}, "descending by exchange": {"prefactor": "2.8e12, 2.8e12, 2.8e12, 2.8e12 (assumed to be that for hopping on the terrace, so these rates may be tenfold off or more)", "note": "The barrier is under 3 kT from 25 °C in r²SCAN+rVV10 and RPBE. The motion is then no longer by separate hops, and the rate is only a scale.", "r²SCAN+rVV10": "7.5e11, 9.7e11, 1.3e12, 1.5e12", "RPBE": "2.8e12, 2.8e12, 2.8e12, 2.8e12", "fastest_over_slowest": "3.8, 2.9, 2.1, 1.8"}}, "sites_and_saddles_in_r²SCAN+rVV10": {"terrace site": {"nearest_neighbours_A": "2 Mg at 2.37, 1 Mg at 2.66, 1 Mg at 2.76", "distance_beyond_the_edge's_row_A": -2.7, "height_over_the_edge's_row_A": 1.43, "most_displaced_atom_of_the_slab": "Mg, by 0.40 Å", "adatom's_Hirshfeld_moment_muB": 0.0, "change_in_the_work_function_eV": 0.01, "atoms_around_the_adatom_A": "Ni 0.00 0.00 0.00; Mg -1.79 0.32 -1.53; Mg 1.79 0.32 -1.53; Mg 0.00 2.58 -0.65; Mg 0.00 -2.16 -1.72; Mg 0.00 1.78 -3.72"}, "saddle on the terrace": {"energy_over_the_terrace_site_eV": 0.105, "nearest_neighbours_A": "2 Mg at 2.42, 1 Mg at 2.46", "distance_beyond_the_edge's_row_A": -3.64, "height_over_the_edge's_row_A": 1.56, "most_displaced_atom_of_the_slab": "Mg, by 0.10 Å", "adatom's_Hirshfeld_moment_muB": 0.0, "change_in_the_work_function_eV": 0.0, "adatom's_rough_share_of_the_motion_along_the_path": 0.55, "atoms_around_the_adatom_A": "Ni 0.00 0.00 0.00; Mg -1.54 1.33 -1.31; Mg 0.12 -1.44 -1.94; Mg 1.69 1.27 -1.25; Mg -3.03 -1.39 -1.80; Mg 0.10 3.89 -0.65; Mg 3.30 -1.40 -1.84"}, "saddle of the descent by a hop": {"energy_over_the_terrace_site_eV": 0.533, "nearest_neighbours_A": "2 Mg at 2.51", "distance_beyond_the_edge's_row_A": 0.99, "height_over_the_edge's_row_A": 1.61, "most_displaced_atom_of_the_slab": "Mg, by 0.06 Å", "adatom's_Hirshfeld_moment_muB": 1.12, "cell's_moment_muB": 1.09, "change_in_the_work_function_eV": -0.03, "adatom's_rough_share_of_the_motion_along_the_path": 0.94, "atoms_around_the_adatom_A": "Ni 0.00 0.00 0.00; Mg 1.65 -0.60 -1.80; Mg -1.65 -0.60 -1.80; Mg 0.00 -3.27 -2.37; Mg 0.00 0.96 -4.02; Mg -3.18 -3.26 -2.36; Mg 3.18 -3.26 -2.36; Mg 4.76 -0.62 -1.82; Mg 1.59 3.59 -3.37"}, "saddle of the descent by exchange": {"energy_over_the_terrace_site_eV": 0.034, "nearest_neighbours_A": "1 Mg at 2.39, 1 Mg at 2.40, 1 Mg at 2.49", "distance_beyond_the_edge's_row_A": -2.14, "height_over_the_edge's_row_A": 1.51, "most_displaced_atom_of_the_slab": "Mg, by 0.19 Å", "adatom's_Hirshfeld_moment_muB": 0.0, "change_in_the_work_function_eV": 0.01, "adatom's_rough_share_of_the_motion_along_the_path": 0.63, "atoms_around_the_adatom_A": "Ni 0.00 0.00 0.00; Mg 1.70 -0.22 -1.68; Mg -1.70 -0.22 -1.67; Mg -0.01 2.30 -0.94; Mg 0.00 -2.77 -2.01; Mg 3.20 2.40 -0.96; Mg -3.21 2.40 -0.96; Mg 0.00 1.27 -3.92"}, "site at the step's foot": {"energy_over_the_terrace_site_eV": -0.966, "nearest_neighbours_A": "1 Mg at 2.37, 1 Mg at 2.54, 1 Mg at 2.56, 1 Mg at 2.69, 1 Mg at 2.74", "distance_beyond_the_edge's_row_A": 2.08, "height_over_the_edge's_row_A": -0.86, "most_displaced_atom_of_the_slab": "Mg, by 0.43 Å", "adatom's_Hirshfeld_moment_muB": 0.0, "change_in_the_work_function_eV": 0.04, "atoms_around_the_adatom_A": "Ni 0.00 0.00 0.00; Mg 0.56 -0.79 -2.16; Mg -1.07 -2.25 0.46; Mg -1.07 1.99 -1.20; Mg 1.94 -1.84 0.33; Mg 1.98 1.67 -0.89; Mg -2.48 -0.64 -1.69"}, "saddle along the step's foot": {"energy_over_the_terrace_site_eV": -0.695, "nearest_neighbours_A": "1 Mg at 2.44, 1 Mg at 2.47, 2 Mg at 2.49", "distance_beyond_the_edge's_row_A": 2.06, "height_over_the_edge's_row_A": -0.86, "most_displaced_atom_of_the_slab": "Mg, by 0.22 Å", "adatom's_Hirshfeld_moment_muB": 0.0, "change_in_the_work_function_eV": 0.02, "adatom's_rough_share_of_the_motion_along_the_path": 0.61, "atoms_around_the_adatom_A": "Ni 0.00 0.00 0.00; Mg 0.00 -2.40 0.45; Mg 0.00 2.09 -1.33; Mg 1.54 -0.67 -1.84; Mg -1.54 -0.67 -1.84; Mg -3.12 -2.11 0.37; Mg 3.12 -2.11 0.37; Mg 3.13 1.91 -1.09; Mg -3.13 1.91 -1.09"}, "rearranged structure": {"energy_over_the_terrace_site_eV": -1.611, "nearest_neighbours_A": "1 Mg at 2.45, 1 Mg at 2.48, 2 Mg at 2.70, 2 Mg at 2.74, 1 Mg at 2.83, 1 Mg at 2.84", "distance_beyond_the_edge's_row_A": -0.44, "height_over_the_edge's_row_A": -0.59, "most_displaced_atom_of_the_slab": "Mg, by 1.97 Å, with its neighbours 1 Ni at 2.45, 2 Mg at 3.06, 1 Mg at 3.07 Å", "adatom's_Hirshfeld_moment_muB": 0.0, "change_in_the_work_function_eV": -0.07, "atoms_around_the_adatom_A": "Ni 0.00 0.00 0.00; Mg 0.00 2.23 1.02; Mg -0.01 -0.89 -2.31; Mg 2.58 0.33 0.69; Mg -2.59 0.33 0.70; Mg 1.48 -2.30 0.09; Mg -1.49 -2.30 0.09; Mg 1.50 1.78 -1.61; Mg -1.51 1.78 -1.61; Mg 3.15 -0.86 -2.21; Mg -3.16 -0.86 -2.21"}}, "clean_surface": {"work_function_eV": {"r²SCAN+rVV10": 3.8, "PBEsol": 3.73, "RPBE": 3.61}}, "free_atom": {"moment_muB": {"r²SCAN+rVV10": 2.0, "PBEsol": 2.0, "RPBE": 2.0}}, "notes_on_the_results": {"doubts": ["The search met a structure in which the atom has gone beneath the surface, or displaced or reacted with its atoms, and which is 0.65 eV lower in r²SCAN+rVV10 and 0.61 eV lower in PBEsol. So any barriers are those of a metastable adatom. In r²SCAN+rVV10 that structure is the exchange's end."]}, "run_times": ["r²SCAN+rVV10 relaxation of a bulk metal in the DFT code (2 atoms): 15 s on 8 vCPUs (AMD EPYC).", "r²SCAN+rVV10 relaxation of a clean slab (108 atoms): 522 s on 16 vCPUs (AMD EPYC).", "search for sites and paths on the learned potential PET-OMat-S v1.0.0 (109 atoms): 437 s on 8 vCPUs (AMD EPYC).", "r²SCAN+rVV10 single points that steer the search in the DFT code, 11 runs (109 atoms): 18 to 31 s each on one H100.", "search for sites and paths on the learned potential PET-OMAD-S v1.0.0, corrected to the DFT points so far, 12 runs (109 atoms): 182 to 453 s each on 8 vCPUs (AMD EPYC, Intel Xeon).", "r²SCAN+rVV10 points that settle a minimum, and its search for lower states, in the DFT code, 5 runs (109 atoms): 41 to 63 s each on one H100.", "r²SCAN+rVV10 points that settle a saddle, and its search for lower states, in the DFT code, 5 runs (109 atoms): 52 to 95 s each on one H100.", "r²SCAN+rVV10 single point of a clean slab, with the search for lower states, in the DFT code (108 atoms): 28 s on one H100.", "r²SCAN+rVV10 states of a free atom in the DFT code (1 atoms): 150 s on 8 vCPUs (AMD EPYC).", "r²SCAN+rVV10 single points for the adatom's vibrations in the DFT code, 5 runs (109 atoms): 23 to 67 s each on one H100.", "PBEsol relaxation of a bulk metal in the DFT code (2 atoms): 7 s on 8 vCPUs (AMD EPYC).", "PBEsol relaxation of a clean slab, 2 runs (108 atoms): 67 to 362 s each on 16 vCPUs (AMD EPYC 9755, Intel Xeon Platinum 8488C).", "PBEsol single point of a clean slab, with the search for lower states, in the DFT code (108 atoms): 469 s on 16 vCPUs (AMD EPYC 9755).", "PBEsol states of a free atom in the DFT code (1 atoms): 58 s on 8 vCPUs (AMD EPYC).", "PBEsol points that settle a minimum, and its search for lower states, in the DFT code, 4 runs (109 atoms): 28 to 70 s each on one H100.", "PBEsol points that settle a saddle, and its search for lower states, in the DFT code, 6 runs (109 atoms): 31 to 57 s each on one H100.", "PBEsol single points that steer the search in the DFT code, 5 runs (109 atoms): 11 to 21 s each on one H100.", "RPBE relaxation of a bulk metal in the DFT code (2 atoms): 7 s on 8 vCPUs (AMD EPYC).", "RPBE relaxation of a clean slab, 2 runs (108 atoms): 47 to 486 s each on 16 vCPUs (AMD EPYC 9755, Intel Xeon Platinum 8488C).", "RPBE single point of a clean slab, with the search for lower states, in the DFT code (108 atoms): 495 s on 16 vCPUs (AMD EPYC 9755).", "RPBE states of a free atom in the DFT code (1 atoms): 18 s on 8 vCPUs (AMD EPYC).", "RPBE points that settle a minimum, and its search for lower states, in the DFT code, 8 runs (109 atoms): 29 to 48 s each on one H100.", "RPBE points that settle a saddle, and its search for lower states, in the DFT code, 6 runs (109 atoms): 35 to 49 s each on one H100.", "RPBE single points that steer the search in the DFT code, 5 runs (109 atoms): 12 to 23 s each on one H100."]}